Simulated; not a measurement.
{"material": "amorphous Si₆₇B₂₆Al₇ oxide", "family": "silicate glasses and oxynitrides", "design": {"base": "Si", "second": "B", "second_percent": 26, "third": "Al", "third_percent": 7, "fourth": null, "fourth_percent": 0, "nitrogen": 0}, "nominal_atomic_percent": {"Al": 2.47, "B": 9.17, "O": 64.73, "Si": 23.63}, "method": "One cell of this glass, which learned potentials quenched from the melt and DFT then relaxed. One cell's values scatter about the glass's. Springs kept the hot anions from pairing. So fast a quench leaves more disorder than a real glass has, and the composition may really crystallise or unmix. VASP then calculated the cells in r²SCAN+rVV10 at one k-point, without spin. A cell counts as relaxed if no force is over 0.15 eV/Å. A learned potential proposes how the ions follow a strain or a field, and directions in which it slides are pinned. That can leave one cell's modulus a fifth too high. The moduli are Voigt's averages, an upper bound. Neighbours are counted within 1.32 times the cation's usual distance to its three nearest anions, and their means are over the cations. The mean bond length averages each kind of bond's median. The formation energy is from the elements' crystals and molecules, whose runs had their own cutoff and k-meshes, with no correction. The electrons' responses are plain r²SCAN's. The spectrum is of independent electrons on a finer mesh, with the empty bands raised by HSE06's shift. Tauc's line is fitted where α is 30,000 to 200,000 per cm, and no gap is given where it ends well below the cells' lowest transitions. The index is at 633 nm, from ε∞ in a finite field, with that spectrum's dispersion.", "check_against_measurements": {"summary": "Against measurements on dense films and bulk glasses of oxides and oxynitrides, this method's mean error, and its root-mean-square error in a change, were: density 1% low and 5% (45 cases); Young's modulus 18% low and 21% (29 cases); index 1% high and 3% (34 cases); dielectric constant κ 3% low and 37% (76 cases); Tauc gap 13% low and 23% (31 cases, and 1 with no value). Over amorphous materials of all sorts, they were 1% high and 2% for 50 bond lengths, and 1% high and 13% for 53 coordination numbers. No formation energy or thermal conductivity was compared.", "properties": {"density": {"bar": "met", "least_change_taken_as_resolved": "12%"}, "Young's modulus": {"bar": "missed, with an error in a change of 21% (23% among films), against a bar of 11% and 64% for predicting no change", "least_change_taken_as_resolved": "26%"}, "refractive index": {"bar": "missed, with an error in a change of 4.1% among films, against a bar of 3.5% and 19% for predicting no change", "least_change_taken_as_resolved": "7%"}, "dielectric constant κ": {"bar": "missed, with an error in a change of 37% (45% among films), against a bar of 15% and 90% for predicting no change", "least_change_taken_as_resolved": "57%"}, "Tauc gap": {"bar": "missed, with an error in a change of 23%, against a bar of 9% and 39% for predicting no change", "least_change_taken_as_resolved": "26%"}, "mean bond length": {"bar": "missed, with an error in a change of 2.7% among films, against a bar of 2% and 22% for predicting no change", "least_change_taken_as_resolved": "4%"}, "mean coordination number": {"bar": "missed, with an error in a change of 13% (15% among films), against a bar of 10% and 69% for predicting no change", "least_change_taken_as_resolved": "17%"}}}, "atoms_in_the_cell": {"Al": 2, "B": 10, "O": 66, "Si": 24}, "density_g_per_cm3": 2.181, "youngs_modulus_gpa": 56.262, "mean_coordination": 3.694, "mean_bond_length_angstrom": 1.564, "formation_energy_ev_per_atom": -2.875, "static_dielectric_constant": 3.909, "refractive_index": 1.476, "tauc_gap_ev": 7.591, "bulk_modulus_gpa": 31.957, "shear_modulus_gpa": 23.315, "electronic_dielectric_constant": 2.157, "hse06_gap_between_levels_at_gamma_ev": 6.775, "failures": [], "structure_from_the_learned_potential": {"cubic_cell_side_angstrom": 11.265, "positions_angstrom": {"Al": [[2.671, 6.097, 5.684], [6.056, 2.259, 2.242]], "B": [[10.073, 4.478, 3.412], [10.071, 8.181, 4.591], [2.74, 8.226, 10.46], [7.879, 9.271, 5.409], [10.492, 7.901, 8.752], [9.782, 6.757, 6.58], [1.282, 4.858, 2.832], [2.958, 3.028, 3.076], [4.779, 2.784, 7.074], [6.304, 4.201, 8.523]], "O": [[1.978, 3.879, 3.545], [9.902, 7.724, 7.539], [2.016, 8.215, 2.287], [10.153, 7.022, 5.302], [11.22, 9.008, 0.664], [9.761, 8.366, 9.796], [5.325, 2.989, 5.834], [0.025, 2.111, 1.383], [2.736, 7.121, 11.25], [7.243, 7.488, 8.942], [4.291, 6.892, 2.086], [5.393, 3.242, 8.19], [6.954, 3.704, 2.066], [10.505, 0.572, 8.252], [8.632, 8.507, 0.904], [10.663, 1.529, 5.865], [7.449, 8.441, 6.422], [10.272, 6.545, 0.329], [8.884, 5.136, 3.279], [9.688, 3.998, 0.523], [1.622, 1.555, 8.822], [2.411, 9.455, 10.96], [7.32, 1.202, 9.539], [7.199, 10.404, 5.065], [9.888, 5.116, 9.368], [5.705, 7.025, 11.133], [7.881, 5.712, 10.833], [2.003, 5.56, 1.915], [2.004, 9.708, 4.467], [5.836, 5.275, 9.212], [9.012, 9.022, 4.687], [3.919, 5.09, 5.229], [6.128, 8.803, 1.679], [1.874, 7.035, 4.549], [3.599, 11.12, 8.433], [9.978, 3.136, 7.692], [5.894, 0.344, 7.412], [4.05, 10.066, 6.1], [7.839, 10.125, 8.369], [1.411, 11.065, 1.53], [9.351, 5.499, 6.832], [10.133, 3.218, 3.904], [7.307, 10.567, 0.006], [11.231, 5.126, 3.026], [1.917, 0.255, 6.485], [8.976, 0.911, 4.035], [3.054, 8.078, 9.142], [5.454, 9.119, 8.093], [7.629, 4.081, 8.227], [4.355, 3.219, 3.32], [7.92, 10.478, 2.52], [8.784, 1.499, 0.469], [6.111, 1.55, 0.674], [6.853, 6.359, 2.244], [6.404, 1.162, 3.515], [2.579, 1.939, 2.364], [1.794, 8.914, 6.941], [11.063, 8.512, 3.722], [6.368, 4.803, 4.292], [2.262, 6.352, 7.298], [0.393, 1.022, 3.633], [8.288, 1.182, 7.08], [0.408, 11.044, 10.406], [10.79, 2.277, 10.172], [3.548, 2.203, 7.156], [0.561, 7.667, 8.921]], "Si": [[5.752, 7.244, 1.478], [10.344, 1.675, 4.312], [2.66, 0.999, 7.74], [7.49, 9.589, 1.276], [5.003, 4.064, 4.69], [1.926, 7.735, 8.042], [4.764, 10.45, 7.512], [2.42, 10.063, 5.977], [6.675, 6.406, 10.013], [7.039, 8.763, 7.976], [9.445, 5.334, 10.916], [10.09, 2.444, 0.342], [9.987, 8.134, 0.127], [9.187, 4.469, 8.06], [1.063, 10.112, 0.279], [0.225, 1.033, 9.435], [1.407, 8.364, 3.775], [7.351, 0.923, 11.141], [7.347, 0.398, 8.133], [1.096, 1.218, 2.207], [7.589, 0.127, 3.804], [9.833, 1.611, 7.216], [2.747, 6.952, 1.587], [7.299, 4.977, 2.955]]}}, "structure_relaxed_by_dft": {"cubic_cell_side_angstrom": 11.294, "positions_angstrom": {"Al": [[2.707, 6.117, 5.693], [6.024, 2.272, 2.247]], "B": [[10.122, 4.483, 3.455], [10.108, 8.216, 4.607], [2.755, 8.272, 10.49], [7.942, 9.352, 5.442], [10.542, 7.914, 8.768], [9.809, 6.768, 6.597], [1.288, 4.892, 2.831], [2.959, 3.044, 3.038], [4.773, 2.778, 7.08], [6.361, 4.213, 8.513]], "O": [[2.005, 3.91, 3.522], [9.945, 7.73, 7.559], [2.053, 8.24, 2.307], [10.144, 7.046, 5.309], [11.267, 9.007, 0.669], [9.814, 8.385, 9.817], [5.247, 2.946, 5.8], [11.265, 2.111, 1.412], [2.754, 7.164, 11.28], [7.269, 7.534, 8.96], [4.317, 6.888, 2.072], [5.453, 3.267, 8.143], [6.97, 3.686, 2.057], [10.487, 0.552, 8.291], [8.667, 8.553, 0.89], [10.636, 1.426, 5.882], [7.497, 8.519, 6.45], [10.293, 6.559, 0.321], [8.907, 5.092, 3.294], [9.693, 4.005, 0.516], [1.582, 1.536, 8.851], [2.418, 9.498, 10.998], [7.307, 1.223, 9.591], [7.27, 10.496, 5.1], [9.956, 5.099, 9.391], [5.743, 7.015, 11.153], [7.922, 5.727, 10.817], [1.997, 5.598, 1.907], [2.012, 9.725, 4.491], [5.886, 5.305, 9.178], [9.079, 9.097, 4.723], [3.934, 5.108, 5.19], [6.163, 8.79, 1.674], [1.89, 7.043, 4.566], [3.581, 11.131, 8.472], [10.041, 3.126, 7.685], [5.88, 0.363, 7.466], [4.052, 10.106, 6.13], [7.839, 10.183, 8.419], [1.379, 11.101, 1.533], [9.386, 5.505, 6.859], [10.233, 3.256, 4.026], [7.297, 10.608, 0.035], [11.261, 5.145, 3.03], [1.915, 0.256, 6.515], [8.996, 0.978, 3.949], [3.07, 8.131, 9.167], [5.469, 9.151, 8.105], [7.699, 4.065, 8.28], [4.366, 3.216, 3.278], [7.919, 10.482, 2.55], [8.757, 1.512, 0.499], [6.07, 1.56, 0.678], [6.879, 6.338, 2.242], [6.406, 1.172, 3.508], [2.555, 1.961, 2.327], [1.799, 8.942, 6.967], [11.112, 8.521, 3.738], [6.39, 4.766, 4.292], [2.321, 6.385, 7.309], [0.405, 1.038, 3.655], [8.273, 1.219, 7.133], [0.386, 11.045, 10.431], [10.774, 2.242, 10.219], [3.545, 2.207, 7.248], [0.582, 7.666, 8.931]], "Si": [[5.784, 7.232, 1.472], [10.374, 1.682, 4.331], [2.647, 0.992, 7.784], [7.508, 9.61, 1.286], [5.004, 4.053, 4.67], [1.953, 7.758, 8.066], [4.76, 10.484, 7.548], [2.42, 10.093, 6.001], [6.709, 6.427, 10.011], [7.062, 8.815, 8.002], [9.482, 5.34, 10.928], [10.075, 2.442, 0.358], [10.021, 8.152, 0.122], [9.249, 4.459, 8.077], [1.06, 10.134, 0.284], [0.188, 1.008, 9.469], [1.427, 8.379, 3.79], [7.325, 0.936, 11.193], [7.337, 0.425, 8.182], [1.073, 1.226, 2.21], [7.613, 0.16, 3.799], [9.835, 1.593, 7.241], [2.768, 6.976, 1.585], [7.327, 4.953, 2.953]]}}, "run_times": ["melt and quench on the learned potential PET-MAD-S 1.6 (with VASP's single points, to correct its pressure), 6 runs (102 atoms): 5,952 to 9,011 s each on 4 vCPUs (AMD EPYC).", "r²SCAN+rVV10 relaxation in VASP, 6 runs (102 atoms): 217 to 801 s each on 16 vCPUs (AMD EPYC, Intel Xeon).", "r²SCAN response to a field in VASP, 4 runs (102 atoms): 615 to 1,284 s each on 16 vCPUs (AMD EPYC, Intel Xeon).", "r²SCAN response to a field in VASP (again, by damped steps, as the Born charges had missed their sum rule), 4 runs (102 atoms): 916 to 2,418 s each on 16 vCPUs (AMD EPYC, Intel Xeon).", "r²SCAN+rVV10 force constants in VASP, 4 runs (102 atoms): 387 to 730 s each on 16 vCPUs (AMD EPYC, Intel Xeon).", "r²SCAN+rVV10 elastic constants in VASP, 6 runs (102 atoms): 572 to 1,639 s each on 16 vCPUs (AMD EPYC, Intel Xeon).", "HSE06 levels in VASP, 4 runs (102 atoms): 116 to 135 s each on 16 vCPUs (Intel Xeon).", "r²SCAN optical spectrum in VASP, 4 runs (102 atoms): 394 to 820 s each on 16 vCPUs (AMD EPYC, Intel Xeon)."]}